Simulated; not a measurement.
{"formula": "Mg2In", "space_group": "Pmmn", "property": "orbital make-up of the electronic states", "method": {"name": "r²SCAN, with Löwdin's projections of the states", "program": "our DFT code", "known_error": "In our tests on 61 crystals, our DFT code and VASP agreed within 0.05 eV on a centre and 1 point on a share nine times in ten, but another choice of orbitals often changes a share by 10 to 60% of itself, and typically moves a centre by 0.1 eV, or by 0.3 for an early metal's d and 0.7 for a metal's p."}, "notes": ["Our DFT code projects the states on free atoms' orbitals, made orthogonal by Löwdin's method, and our own script averages over energy, so counts and shares are approximate.", "A shell's centre is the mean energy of the middle 80% of its filled states, over all its element's atoms, and its marks are the means around their 10% and 90% points. Its count includes its share of the bonds, so a formally empty shell has one too.", "Energies are from the Fermi level, and states are counted down to −17 eV. A shell may have gaps between its marks, so its centre is a mean and needn't be a level. Weight in a distant band can pull a mark far out, and the centre too.", "Densities of states are of both spins, and are converged to about 5%, except beside narrow peaks and in dips. Those at the Fermi level are averaged over about 0.1 eV, so beside a steep edge they take in its tail.", "These states are calculated without spin–orbit coupling, which would split In 5p."], "caution": "Some of these results are doubtful; see the notes after them.", "values": {"filled_shells": {"In 5s": {"electrons_per_atom": 1.6, "centre_eV": -5.77, "lower_mark_eV": -8.0, "upper_mark_eV": -1.9}, "In 5p": {"electrons_per_atom": 3.4, "centre_eV": -2.67, "lower_mark_eV": -5.7, "upper_mark_eV": -0.7}}, "states_at_the_fermi_level_per_eV_per_atom": 0.31, "mean_states_per_eV_per_atom_in_ranges_from_the_fermi_level": {"−1.5 to 0 eV": 0.34, "−0.3 to 0 eV": 0.32, "0 to 0.3 eV": 0.32, "0 to 1.5 eV": 0.39}, "shares_at_the_fermi_level_percent": {"In 5p": 38, "In 5s": 10, "the rest": 52}, "states_at_the_fermi_level_per_eV_per_atom_of_its_element": {"In 5s": 0.094, "In 5p": 0.36}}, "structure": {"origin_choice": 2, "cell": {"a": 3.351, "b": 4.888, "c": 8.301}, "sites": [["Mg", "2a", 0.25, 0.25, 0.1137], ["Mg", "2b", 0.25, 0.75, 0.5505], ["In", "2a", 0.25, 0.25, 0.7602]], "relaxed_in": "r²SCAN", "starting_structure": "a calculated one from the Alexandria database"}, "ground_state": {"method": "r²SCAN", "program": "our DFT code", "energy_above_hull_meV_per_atom": 9, "magnetic_order": "none"}, "notes_on_the_results": {"notes": ["Within 1.5 eV of the Fermi level the density of states, per eV and atom and averaged over about 0.1 eV, is highest (0.43) at the upper end of that range. Within 1.5 eV of the Fermi level it is lowest (0.30) at −0.45 eV.", "The rest of the states lies in shells that aren't named, such as most elements' outer s, or in no orbital, as between the atoms. At the Fermi level it is so large that the named shells are a poor description. Most metals' empty p shells aren't projected on, so their neighbours' counts and shares take in part of that weight.", "The remaining notes are on the crystal's structure and ground state.", "The crystal lies 9 meV per atom above another structure of this formula, one from the Materials Project in space group P-62m."]}, "run_times": {"this_property": ["Our DFT code, r²SCAN single point with density of states (6 atoms, 385 k-points, 2,240-point k-mesh for the density of states): 12 s on 16 vCPUs (AMD EPYC)."]}}